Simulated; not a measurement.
{"formula": "Y3PtAg2", "space_group": "P-3m1", "property": "Bader charges", "method": {"name": "r²SCAN, with Bader's analysis of the density", "program": "our DFT code", "known_error": "In our tests on over 100 crystals, our DFT code's and VASP's mean charges of an element differed by 0.01 e in the median, and by about 0.3 e at most, in perchlorates, where our DFT code's match a calculation with all the electrons."}, "notes": ["A Bader charge is not an oxidation state: in a salt it's usually smaller, and in an alloy it also counts how the atoms share the space.", "Our own script averages the atoms' charges, and gives any maximum of the density on a bond between two like atoms of a non-metal or metalloid to those atoms.", "Electrons between the atoms, as in an electride, count as an atom's unless the density has a maximum there.", "The values leave out spin–orbit coupling."], "structure": {"cell": {"a": 5.036, "c": 6.212}, "sites": [["Y", "1a", 0, 0, 0], ["Y", "2d", "1/3", "2/3", 0.3506], ["Pt", "1b", 0, 0, 0.5], ["Ag", "2d", "1/3", "2/3", 0.8571]], "relaxed_in": "r²SCAN", "starting_structure": "a calculated one from the Alexandria database"}, "values": {"mean_charges_e": {"Y": 1.65, "Pt": -2.33, "Ag": -1.31}, "mean_basin_volumes_Å3": {"Y": 16.1, "Pt": 33.6, "Ag": 27.3}}, "ground_state": {"method": "r²SCAN", "program": "our DFT code", "energy_above_hull_meV_per_atom": 14, "magnetic_order": "none"}, "run_times": {"this_property": ["Our DFT code, r²SCAN single point with Bader charges (6 atoms, 800 k-points): 14 s on 4 vCPUs (AMD EPYC)."]}}